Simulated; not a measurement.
{"formula": "LiMn2O2(PO4)2", "space_group": "P1", "property": "Bader charges", "method": {"name": "r²SCAN+U (U = 1.7 eV on Mn), with Bader's analysis of the density", "program": "our DFT code", "known_error": "In our tests on over 100 crystals, our DFT code's and VASP's mean charges of an element differed by 0.01 e in the median, and by about 0.3 e at most, in perchlorates, where our DFT code's match a calculation with all the electrons."}, "notes": ["Sites are numbered by element in the order of the structure's list, and are given only where an element's atoms differ by 0.05 e or more.", "A Bader charge is not an oxidation state: in a salt it's usually smaller, and in an alloy it also counts how the atoms share the space.", "Our own script averages the atoms' charges, and gives any maximum of the density on a bond between two like atoms of a non-metal or metalloid to those atoms.", "The remaining notes are on the crystal's structure and ground state.", "In our tests on oxides, the gap in r²SCAN with a U missed measured ones by 0.5 eV on average, and was about as often too wide as too narrow.", "r²SCAN+U can choose the wrong magnetic order, or give one to a crystal that really has none."], "structure": {"cell": {"a": 5.07, "b": 5.157, "c": 6.896, "alpha": 106.83, "beta": 107.92, "gamma": 98.84}, "sites": [["Li", "1a", 0, 0, 0], ["Mn", "1a", 0.7361, 0.3673, 0.7988], ["Mn", "1a", 0.7399, 0.3724, 0.2909], ["P", "1a", 0.0603, 0.0167, 0.5546], ["P", "1a", 0.4159, 0.7201, 0.0349], ["O", "1a", 0.0379, 0.7046, 0.4502], ["O", "1a", 0.1033, 0.6087, 0.8695], ["O", "1a", 0.367, 0.1499, 0.7241], ["O", "1a", 0.4306, 0.0316, 0.1467], ["O", "1a", 0.4718, 0.5667, 0.1963], ["O", "1a", 0.6256, 0.4211, 0.5314], ["O", "1a", 0.6331, 0.7036, 0.9199], ["O", "1a", 0.8495, 0.3184, 0.0581], ["O", "1a", 0.8566, 0.0449, 0.6833], ["O", "1a", 0.9908, 0.1515, 0.3801]], "relaxed_in": "r²SCAN+U (U = 1.7 eV on Mn)", "starting_structure": "a calculated one from the Alexandria database"}, "values": {"mean_charges_e": {"Li": 0.91, "Mn": 2.12, "P": 3.89, "O": -1.29}, "charges_of_unlike_sites_e": {"O1": -1.37, "O2": -1.44, "O3": -1.4, "O4": -1.43, "O5": -1.4, "O6": -0.61, "O7": -1.43, "O8": -1.0, "O9": -1.41, "O10": -1.43}, "mean_basin_volumes_Å3": {"Li": 3.1, "Mn": 6.5, "P": 2.7, "O": 13.7}}, "ground_state": {"method": "r²SCAN+U", "program": "our DFT code", "energy_above_hull_meV_per_atom": 67, "magnetic_order": "ferrimagnetic"}, "run_times": {"this_property": ["Our DFT code, r²SCAN+U single point with Bader charges (15 atoms, 280 k-points, spin-polarised): 98 s on 16 vCPUs (Intel Xeon)."]}}